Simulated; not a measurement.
{"material": "amorphous SiO₂/largely crystalline HfO₂ with an oxide layer of La, at 3.6×10¹⁴ cations/cm²", "family": "thinner and thicker dipole layers between amorphous silica and largely crystalline hafnia", "design": {"dopant": "La", "codopant": null, "share": 50, "cations": 4}, "added_cations_1e14_per_cm2": {"La": 3.63}, "method": "Learned potentials made this structure. NEP89 quenched the two films, and PET-MAD relaxed them, and then, with every mass set to 25 u, melted the middle of the stack at 5000 K, held it at 3200 K for 4.5 ps, cooled it to 1400 K in 9 ps and then to 100 K, and relaxed it. r²SCAN at 500 eV (PAW, Γ point, dipole correction) then relaxed it for up to 12 steps, towards 0.12 eV/Å. Atoms tagged 0 stayed where the potentials put them, and those tagged 2 moved as one body. The undoped stacks' and crystalline oxides' values were calculated beforehand in the DFT code, with the same PAW files. A threshold shift is the vacuum step of a blank, which is the same stack with a layer of HfO₂, less this stack's. The blank's layer has as many cations as this one. What HSE06 adds to the blank is taken from a blank with eight. No cell was tested for whether bonds still join the silica to the hafnia.", "check_against_measurements": "At this dose the method failed its check. With La, Al and Y, mean shifts from the blank were 0.165 V off, where predicting no shift gives 0.166, though the three came out in the measured order. From the stack with no layer, which wasn't the check's zero, they were 0.05 V off. The measured values were interpolated or scaled from other doses, and the other elements and quantities are unchecked at this one. Measured with La alone, in other stacks: −55 mV for each 10¹⁴/cm² (Suarez-Segovia et al., IEEE Electron Device Letters), and −0.35 V from a cap of unknown dose (Sato et al., VLSI Symposium 2008).", "limits": "There is no silicon channel, gate metal or fixed charge, and the layer was put at the interface by hand. The potentials have no explicit long-range electrostatics. PET-MAD's energies favour large dipoles more than r²SCAN's do, so it probably exaggerates differences between layers. The slab's free faces can set its gap. The melt's height is fixed by an assumed volume for each oxide, which the added thickness mostly repeats.", "note": "This is one small glass. Its step scatters from glass to glass by 0.6 to 1.2 V, depending on the layer, so only the mean of many is a prediction. A state's shares are as the DFT code divides it among the atoms, and another division would give other shares.", "zero_of_the_shifts": "The blank only adds HfO₂ to HfO₂, which should shift nothing, yet its vacuum step lies 0.21 ± 0.05 V from that of the stack with no layer, for an unknown cause. So the zero of these shifts is unsure by about that much, and those from the blank were mostly more negative than the measured ones.", "threshold_shift_of_all_cells_V": {"mean": -0.358, "standard_error": 0.069, "cells": 128, "mean_from_the_stack_with_no_layer": -0.145}, "r2SCAN": {"vacuum_step_hafnia_less_silica_eV": -1.442, "slab_gap_eV": 4.245, "highest_filled_state_shares": {"O": 0.94, "Si": 0.04, "Hf": 0.01, "La": 0.01}, "lowest_empty_state_shares": {"O": 0.4, "Si": 0.0, "Hf": 0.58, "La": 0.01}, "threshold_shift_V": -0.154, "largest_force_left_eV_per_angstrom": 0.041, "dopants": {"La": {"effective_coordination_number": 4.61, "oxygen_bond_angstrom": 2.387, "share_of_its_oxygens_on_Si": 0.65, "share_of_its_oxygens_on_Hf": 0.55}}, "Si_O_Si_bridges": 42, "oxygens_on_one_Si": 12, "O_O_bonds": 0}, "structure_from_the_learned_potentials": {"cell_angstrom": [10.5, 10.5, 28.0], "elements": "O O Si O O O O O O Si Si O Si Si Si O O O Si O O O Si O O O Si Si O O Si O O O Si O Si O O Si O O O O O Si O Si O Si Si O O Si Si Si O O O O O Si O O O O Si Si O O O O Hf O O Hf Hf O O Hf O O O Hf O O O O O O O O O Hf O O O Hf Hf O O Hf O Hf O O Hf O Hf O Hf O O O Hf O Hf Hf O O O O O Hf Hf O Hf Hf Hf Hf O O O O O O Hf O O O O Hf O O La La La O O O La O O O", "tags": "0111101110000010111110111110000101101110001000100110001101101110110101012112212111112221121122221122211112222121211112222211211211111122112222221111111111", "positions_angstrom": [[4.499, 5.243, 8.081], [1.93, 3.11, 9.91], [6.032, 2.365, 14.372], [0.302, 10.274, 16.964], [4.109, 7.052, 12.832], [5.368, 9.921, 7.911], [3.891, 0.98, 11.899], [8.836, 0.073, 10.387], [8.845, 6.02, 11.179], [0.792, 3.009, 8.732], [7.914, 2.068, 6.458], [8.447, 5.785, 8.591], [2.76, 0.124, 5.717], [0.438, 2.083, 5.947], [7.823, 6.391, 9.954], [2.792, 8.955, 5.304], [2.469, 3.624, 12.549], [7.837, 8.024, 9.894], [10.141, 5.686, 12.132], [0.028, 6.885, 13.241], [10.27, 8.452, 10.877], [0.823, 3.657, 5.562], [3.894, 7.932, 11.504], [5.786, 0.864, 9.949], [8.094, 8.89, 12.368], [4.943, 9.216, 11.654], [2.272, 4.207, 11.06], [3.788, 9.513, 8.105], [1.086, 4.467, 8.013], [6.609, 2.054, 5.452], [2.963, 7.455, 6.135], [6.302, 5.749, 10.066], [4.731, 3.863, 5.827], [3.712, 4.813, 10.582], [4.696, 5.725, 9.661], [4.02, 1.155, 5.299], [2.889, 3.07, 14.009], [0.985, 5.257, 11.281], [9.476, 8.623, 15.086], [8.201, 5.135, 7.134], [9.337, 1.757, 5.704], [6.716, 5.608, 6.565], [7.57, 5.619, 14.292], [8.079, 3.522, 7.162], [2.84, 0.066, 7.336], [6.01, 0.874, 8.327], [6.365, 2.702, 15.919], [5.057, 2.26, 5.985], [9.622, 5.495, 6.364], [9.992, 1.185, 10.8], [4.556, 0.111, 10.762], [3.342, 8.028, 7.612], [1.396, 0.926, 5.257], [5.08, 5.308, 6.552], [0.955, 9.334, 11.542], [8.265, 4.218, 13.98], [7.493, 1.018, 7.648], [9.806, 1.67, 12.331], [2.188, 1.62, 14.284], [1.676, 6.366, 6.151], [4.18, 7.22, 10.074], [0.295, 8.228, 14.185], [10.057, 2.412, 9.695], [4.261, 6.503, 5.754], [3.553, 9.918, 9.659], [9.576, 4.435, 13.003], [0.707, 5.04, 6.501], [8.696, 9.014, 10.897], [0.707, 1.94, 7.529], [2.343, 4.133, 15.13], [5.08, 1.998, 7.598], [0.908, 0.294, 10.845], [9.055, 4.651, 21.204], [5.504, 10.145, 19.012], [7.367, 7.64, 16.857], [3.803, 2.064, 22.31], [7.303, 2.065, 22.312], [3.763, 2.528, 17.089], [5.552, 6.013, 22.685], [1.987, 8.875, 17.398], [2.018, 10.173, 19.006], [5.561, 7.446, 18.644], [0.3, 7.749, 17.209], [9.057, 8.832, 17.289], [0.299, 8.787, 20.928], [9.056, 3.209, 22.734], [3.803, 8.786, 20.925], [3.934, 5.088, 17.007], [7.282, 10.156, 17.03], [3.807, 6.065, 20.726], [7.329, 4.766, 17.224], [1.711, 8.141, 15.031], [7.297, 8.785, 20.927], [9.048, 9.899, 21.211], [7.301, 6.067, 20.726], [9.048, 0.765, 22.684], [2.116, 4.908, 18.988], [0.299, 6.332, 18.658], [5.551, 9.903, 21.214], [7.307, 3.536, 20.918], [2.052, 3.206, 22.727], [0.286, 1.078, 18.501], [5.696, 2.163, 18.673], [5.473, 3.695, 17.378], [9.123, 4.921, 19.056], [0.303, 6.067, 20.725], [5.556, 4.653, 21.203], [5.552, 0.768, 22.69], [0.3, 7.31, 22.314], [9.072, 10.153, 19.014], [3.801, 7.311, 22.314], [5.974, 0.78, 14.154], [9.047, 8.455, 22.739], [5.517, 4.945, 19.093], [9.203, 3.81, 17.218], [2.066, 7.475, 18.931], [7.3, 6.287, 18.572], [0.301, 2.063, 22.308], [2.051, 6.011, 22.681], [3.805, 3.535, 20.916], [2.051, 0.764, 22.681], [0.299, 0.816, 20.725], [8.983, 7.446, 18.822], [7.267, 0.855, 18.636], [7.298, 7.31, 22.315], [0.346, 5.02, 17.099], [2.064, 3.676, 17.274], [2.051, 9.898, 21.209], [5.52, 8.877, 17.151], [3.799, 6.34, 18.64], [3.628, 7.66, 17.002], [8.851, 2.148, 18.346], [2.005, 2.176, 18.785], [3.753, 10.204, 16.999], [3.809, 0.816, 20.727], [2.051, 8.454, 22.737], [3.784, 1.054, 18.542], [0.4, 2.47, 16.88], [7.298, 0.816, 20.728], [0.303, 3.536, 20.914], [5.548, 8.458, 22.743], [2.055, 4.65, 21.203], [9.052, 6.013, 22.683], [5.554, 3.211, 22.729], [10.37, 1.425, 14.413], [7.29, 7.848, 14.156], [3.979, 10.374, 13.904], [9.015, 3.422, 15.225], [7.156, 3.126, 13.455], [0.561, 9.532, 13.17], [3.425, 6.477, 14.927], [5.243, 8.51, 15.158], [2.364, 8.548, 11.606], [4.516, 2.98, 14.091]]}, "structure_after_r2SCAN": {"cell_angstrom": [10.5, 10.5, 28.0], "elements": "O O Si O O O O O O Si Si O Si Si Si O O O Si O O O Si O O O Si Si O O Si O O O Si O Si O O Si O O O O O Si O Si O Si Si O O Si Si Si O O O O O Si O O O O Si Si O O O O Hf O O Hf Hf O O Hf O O O Hf O O O O O O O O O Hf O O O Hf Hf O O Hf O Hf O O Hf O Hf O Hf O O O Hf O Hf Hf O O O O O Hf Hf O Hf Hf Hf Hf O O O O O O Hf O O O O Hf O O La La La O O O La O O O", "tags": "0111101110000010111110111110000101101110001000100110001101101110110101012112212111112221121122221122211112222121211112222211211211111122112222221111111111", "positions_angstrom": [[4.499, 5.243, 8.081], [2.02, 3.044, 9.805], [6.078, 2.27, 14.059], [0.356, 10.125, 16.622], [4.157, 6.982, 12.627], [5.368, 9.921, 7.911], [3.84, 0.949, 11.867], [8.871, 0.096, 10.198], [8.871, 6.106, 11.122], [0.792, 3.009, 8.732], [7.914, 2.068, 6.458], [8.447, 5.785, 8.591], [2.76, 0.124, 5.717], [0.438, 2.083, 5.947], [7.827, 6.439, 9.911], [2.792, 8.955, 5.304], [2.464, 3.554, 12.397], [7.835, 8.062, 9.784], [10.209, 5.632, 11.945], [0.154, 6.793, 13.06], [10.321, 8.477, 10.667], [0.823, 3.657, 5.562], [3.92, 7.939, 11.362], [5.791, 0.884, 9.943], [8.206, 8.956, 12.222], [4.973, 9.201, 11.566], [2.321, 4.171, 10.926], [3.788, 9.513, 8.105], [1.086, 4.467, 8.013], [6.609, 2.054, 5.452], [2.963, 7.455, 6.135], [6.32, 5.793, 10.078], [4.731, 3.863, 5.827], [3.768, 4.806, 10.548], [4.73, 5.73, 9.631], [4.02, 1.155, 5.299], [2.943, 2.938, 13.802], [1.045, 5.238, 11.074], [9.529, 8.497, 14.834], [8.201, 5.135, 7.134], [9.337, 1.757, 5.704], [6.716, 5.608, 6.565], [7.674, 5.482, 14.022], [8.079, 3.522, 7.162], [2.84, 0.066, 7.336], [6.01, 0.874, 8.327], [6.478, 2.525, 15.614], [5.057, 2.26, 5.985], [9.622, 5.495, 6.364], [9.994, 1.185, 10.717], [4.561, 0.127, 10.738], [3.342, 8.028, 7.612], [1.396, 0.926, 5.257], [5.08, 5.308, 6.552], [1.0, 9.342, 11.362], [8.339, 4.072, 13.668], [7.493, 1.018, 7.648], [9.766, 1.578, 12.254], [2.259, 1.506, 14.148], [1.676, 6.366, 6.151], [4.2, 7.234, 9.939], [0.369, 8.147, 13.967], [10.065, 2.487, 9.706], [4.261, 6.503, 5.754], [3.546, 9.938, 9.643], [9.656, 4.329, 12.716], [0.707, 5.04, 6.501], [8.751, 9.051, 10.732], [0.707, 1.94, 7.529], [2.369, 4.008, 14.905], [5.08, 1.998, 7.598], [0.932, 0.324, 10.724], [9.114, 4.451, 20.85], [5.56, 9.956, 18.659], [7.414, 7.471, 16.55], [3.863, 1.864, 21.955], [7.363, 1.865, 21.957], [3.82, 2.357, 16.769], [5.612, 5.813, 22.33], [2.05, 8.687, 17.061], [2.079, 9.989, 18.661], [5.623, 7.255, 18.342], [0.351, 7.586, 16.898], [9.104, 8.655, 16.979], [0.359, 8.587, 20.574], [9.115, 3.009, 22.379], [3.862, 8.587, 20.571], [4.029, 4.922, 16.669], [7.351, 9.988, 16.691], [3.866, 5.865, 20.372], [7.387, 4.599, 16.893], [1.794, 8.094, 14.8], [7.357, 8.586, 20.572], [9.107, 9.699, 20.857], [7.36, 5.867, 20.372], [9.108, 0.565, 22.33], [2.185, 4.721, 18.652], [0.353, 6.156, 18.318], [5.61, 9.703, 20.86], [7.367, 3.336, 20.564], [2.112, 3.006, 22.373], [0.338, 0.898, 18.176], [5.752, 1.977, 18.331], [5.534, 3.514, 17.034], [9.177, 4.732, 18.72], [0.363, 5.867, 20.37], [5.615, 4.453, 20.848], [5.611, 0.568, 22.336], [0.359, 7.11, 21.96], [9.132, 9.973, 18.678], [3.861, 7.111, 21.96], [5.969, 0.694, 13.843], [9.106, 8.255, 22.384], [5.58, 4.746, 18.753], [9.246, 3.645, 16.887], [2.128, 7.283, 18.589], [7.357, 6.102, 18.236], [0.361, 1.864, 21.954], [2.11, 5.811, 22.326], [3.865, 3.335, 20.562], [2.111, 0.564, 22.327], [0.358, 0.616, 20.37], [9.038, 7.257, 18.5], [7.323, 0.691, 18.287], [7.357, 7.111, 21.961], [0.392, 4.852, 16.77], [2.11, 3.494, 16.969], [2.11, 9.698, 20.855], [5.607, 8.682, 16.853], [3.867, 6.154, 18.302], [3.705, 7.49, 16.689], [8.894, 1.965, 17.997], [2.064, 1.984, 18.458], [3.808, 10.046, 16.631], [3.868, 0.616, 20.373], [2.11, 8.254, 22.383], [3.841, 0.872, 18.192], [0.44, 2.31, 16.589], [7.358, 0.617, 20.373], [0.363, 3.336, 20.56], [5.608, 8.258, 22.389], [2.114, 4.45, 20.848], [9.111, 5.813, 22.328], [5.613, 3.011, 22.375], [10.41, 1.191, 14.297], [7.342, 7.704, 13.842], [3.986, 10.228, 13.84], [9.07, 3.253, 14.907], [7.175, 3.049, 13.129], [0.606, 9.476, 12.991], [3.44, 6.28, 14.631], [5.333, 8.362, 14.875], [2.389, 8.524, 11.473], [4.577, 2.982, 13.888]]}, "run_times": ["melt and quench of 2 cells with the learned potential PET-MAD, 64 runs (154 atoms): 1,943 to 4,357 s each on 4 vCPUs (AMD EPYC, Intel Xeon).", "r²SCAN relaxation, 128 runs (154 atoms): 103 to 865 s each on 16 vCPUs (AMD EPYC, Intel Xeon).", "HSE06 single point, 4 runs (154 atoms): 361 to 417 s each on 16 vCPUs (AMD EPYC)."]}